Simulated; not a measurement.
{"formula": "CaLa2Ir", "space_group": "R-3m", "property": "orbital make-up of the electronic states", "method": {"name": "r²SCAN, with Löwdin's projections of the states", "program": "our DFT code", "known_error": "In our tests on 61 crystals, our DFT code and VASP agreed within 0.05 eV on a centre and 1 point on a share nine times in ten, but another choice of orbitals often changes a share by 10 to 60% of itself, and typically moves a centre by 0.1 eV, or by 0.3 for an early metal's d and 0.7 for a metal's p."}, "notes": ["Our DFT code projects the states on free atoms' orbitals, made orthogonal by Löwdin's method, and our own script averages over energy, so counts and shares are approximate.", "A shell's centre is the mean energy of the middle 80% of its filled states, over all its element's atoms, and its marks are the means around their 10% and 90% points. Its count includes its share of the bonds, so a formally empty shell has one too.", "Energies are from the Fermi level, and states are counted down to −12 eV, or −17 for La 5d. A shell may have gaps between its marks, so its centre is a mean and needn't be a level. Weight in a distant band can pull a mark far out, and the centre too.", "Densities of states are of both spins, and are converged to about 5%, except beside narrow peaks and in dips. Those at the Fermi level are averaged over about 0.1 eV, so beside a steep edge they take in its tail.", "The rest of the states lies in shells that aren't named, such as most elements' outer s, or in no orbital, as between the atoms. Most metals' empty p shells aren't projected on, so their neighbours' counts and shares take in part of that weight.", "The empty d shell of Ca is projected on for the shares, and not for the counts.", "The d shells of Ca and La are wide enough to take in part of the neighbours' states, so their weight in the filled states and at the Fermi level can be too high.", "The f shell of La is empty in the free atom, so its count is mixed in from other states, and its weight in the filled states and at the Fermi level depends much on the projection.", "These states are calculated without spin–orbit coupling, which would split Ir 5d."], "caution": "The crystal's structure or ground state is in some doubt; see the notes after the results.", "structure": {"cell": {"a": 4.182, "c": 30.202}, "sites": [["Ca", "3a", 0, 0, 0], ["La", "6c", 0, 0, 0.2174], ["Ir", "3b", 0, 0, 0.5]], "relaxed_in": "r²SCAN", "starting_structure": "a calculated one from the Alexandria database"}, "values": {"filled_shells": {"La 5d": {"electrons_per_atom": 2.1, "centre_eV": -2.13, "lower_mark_eV": -3.5, "upper_mark_eV": -0.3}, "La 4f": {"electrons_per_atom": 0.2, "centre_eV": -2.4, "lower_mark_eV": -3.4, "upper_mark_eV": -0.4}, "Ir 5d": {"electrons_per_atom": 8.0, "centre_eV": -2.84, "lower_mark_eV": -3.5, "upper_mark_eV": -2.3}}, "states_at_the_fermi_level_per_eV_per_atom": 0.94, "mean_states_per_eV_per_atom_in_ranges_from_the_fermi_level": {"−1.5 to 0 eV": 0.62, "−0.3 to 0 eV": 0.77, "0 to 0.3 eV": 1.0, "0 to 1.5 eV": 1.57}, "shares_at_the_fermi_level_percent": {"La 5d": 47, "Ca 3d": 18, "La 4f": 4, "Ir 5d": 3, "the rest": 28}, "states_at_the_fermi_level_per_eV_per_atom_of_its_element": {"Ca 3d": 0.67, "La 5d": 0.89, "La 4f": 0.07, "Ir 5d": 0.13}}, "ground_state": {"method": "r²SCAN", "program": "our DFT code", "energy_above_hull_meV_per_atom": 35, "magnetic_order": "none"}, "notes_on_the_results": {"notes": ["Within 1.5 eV of the Fermi level the density of states, per eV and atom and averaged over about 0.1 eV, is highest (2.18) at +1.00 eV. Within 1.5 eV of the Fermi level it is lowest (0.40) at the lower end of that range.", "The remaining notes are on the crystal's structure and ground state.", "Another structure of this formula, one from Alexandria in space group R3m, lies 8 meV per atom below the crystal."]}, "run_times": {"this_property": ["Our DFT code, r²SCAN single point with density of states, 2 runs (4 atoms, 10×10×10 k-mesh, 18×18×18 k-mesh for the density of states): 19 to 21 s each on 16 vCPUs (AMD EPYC).", "Of these, the runs added for the analysis of the shells (methods run: r²SCAN) used 5.6 vCPU-minutes.", "Of these, the runs added for the analysis of the Fermi level (methods run: r²SCAN) used 5.1 vCPU-minutes.", "A calculation may also rest on runs that weren't added for it."]}}